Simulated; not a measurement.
{"formula": "CsOH·3H2O", "space_group": "P2_1/c", "property": "point defect", "of": {"defect": "Sr on Cs's site"}, "method": {"name": "HSE06 supercell at one k-point, with the atoms held where r²SCAN+rVV10 left them after a search in PBEsol, and corrected for its size", "program": "VASP 6.6.1, with our DFT code for the band gap and the permittivities, and pydefect 0.10.1 for the correction"}, "notes": ["Charges from +1 to −1 were calculated, in a supercell of 96 atoms whose images lie 10.4 Å apart. There, at one mean-value k-point, away from Γ, VASP relaxed eleven defect structures with PBEsol, and then, with r²SCAN+rVV10, the best at each charge that the defect held. A relaxation stops, often at its first step in the second functional, once it is predicted to gain under 4 meV more in the first or 8 meV in the second, and that gain is counted. One that runs out of steps may have up to 50 meV left. The size correction (after Kumagai and Oba) uses a static permittivity of 6.7 to 7.7 by axis.", "Only the nearest neighbours are listed, so longer bonds may be left out.", "The remaining notes are on the crystal's structure and ground state.", "The gap in r²SCAN+rVV10 is typically 20 to 30% too narrow, by our tests."], "caution": "Some of these results are doubtful; see the notes after them.", "values": {"host_band_gap_eV": 6.51, "stable_charges": [1, 0], "transition_levels": [{"charges": "+1/0", "above_valence_band_eV": 6.36, "below_conduction_band_eV": 0.15}]}, "structure": {"cell": {"a": 8.597, "b": 5.923, "c": 12.125, "beta": 127.78}, "sites": [["Cs", "4e", 0.1822, 0.1578, 0.2428], ["O", "4e", 0.002, 0.7067, 0.0973], ["O", "4e", 0.2696, 0.6281, 0.4361], ["O", "4e", 0.3042, 0.5345, 0.111], ["O", "4e", 0.4957, 0.1831, 0.1369], ["H", "4e", 0.1129, 0.1207, 0.4807], ["H", "4e", 0.1152, 0.6448, 0.1048], ["H", "4e", 0.3013, 0.6491, 0.0518], ["H", "4e", 0.3419, 0.5129, 0.5102], ["H", "4e", 0.3532, 0.6577, 0.4073], ["H", "4e", 0.4294, 0.6295, 0.263], ["H", "4e", 0.4235, 0.1724, 0.6268]], "relaxed_in": "r²SCAN+rVV10", "starting_structure": "a measured one from the Crystallography Open Database"}, "ground_state": {"method": "r²SCAN+rVV10", "program": "our DFT code", "energy_above_hull_meV_per_atom": 0, "magnetic_order": "none"}, "notes_on_the_results": {"notes": ["VASP then ran HSE06 on three of the defect's structures and on the perfect cell, with the atoms held. Those are the states that were stable in r²SCAN or might become so, and the hybrid hasn't tested any other charge. The valence-band top is the perfect cell's highest level, moved by r²SCAN's step from its k-point to the true top, and the gap of 6.5 eV is HSE06's by our DFT code.", "As the Fermi level rises through the gap, the defect's charge goes from +1 to 0. (+1/0) lies 6.36 eV above the valence-band top and 0.15 eV below the conduction-band bottom. No negative state was found to be stable in the gap (though the crossing (0/−1) lies only 0.16 eV inside the conduction band).", "Counting from the valence-band top, the study from r²SCAN+rVV10's energies, in the same gap, has (+1/0) at 6.12 eV.", "At a charge of +1, it has 7 O at 2.49 to 3.88 Å and 8 H at 2.84 to 3.20 Å, where Cs had 11 O at 3.05 to 3.71 Å and 18 H at 3.14 to 3.71 Å (of which 4 O are now 3.80 to 4.43 Å away and 10 H are now 3.66 to 4.32 Å away), and lies 0.8 Å off the site, and 2 O atoms have moved 0.6 to 0.8 Å towards the defect's site. At a charge of 0, with one unpaired electron and 41% of the atoms' spin on one Sr, it has 5 O at 2.47 to 3.43 Å and 8 H at 2.77 to 3.71 Å, where Cs had 11 O at 3.05 to 3.71 Å and 18 H at 3.14 to 3.71 Å (of which 6 O are now 4.10 to 4.43 Å away and 10 H are now 3.85 to 4.42 Å away), and lies 1.0 Å off the site.", "At a charge of −1 the extra electrons spread widely from each of the search's usual starting structures that settled in PBEsol, whose conduction band lies too low. So four distorted starting structures were relaxed again at a k-point where that band lies 0.77 eV higher. The lowest structure that kept those electrons localised was relaxed in r²SCAN+rVV10 at the usual k-point, and kept them there too.", "HSE06 often makes so wide a gap too narrow, by a few tenths of an eV or, in the widest, by over 2 eV, so levels may lie further from one edge or both than is given, and one just inside the true gap may be missed.", "The remaining notes are on the crystal's structure and ground state.", "Its volume ends 6% smaller than in the measured structure from which it began. The calculation leaves out thermal and zero-point expansion."], "on_the_method": {"known_error": "Twenty donors' levels were 0.13 eV from measured ones on average, but the eight deeper than 0.1 eV were 0.3 off and the worst 1.2."}}, "run_times": {"this_property": ["Our DFT code, r²SCAN single point, 2 runs (48 atoms): 7 s (24 k-points) and 13 s (80 k-points) on 16 vCPUs (AMD EPYC).", "Our DFT code, r²SCAN single point with band energies, 2 runs (48 atoms, 24 k-points): 8 s (bands at 21 k-points) and 16 s (bands at 72 k-points) on 16 vCPUs (AMD EPYC).", "Our DFT code, HSE06 single point with band energies (48 atoms, 12 k-points, bands at 2 k-points): 1.9 min on 16 vCPUs (AMD EPYC).", "Our DFT code, r²SCAN single point with band energies (48 atoms, 48 k-points, bands at 4 k-points): 9 s on 16 vCPUs (AMD EPYC).", "Our DFT code, r²SCAN DFPT Γ-point phonons, permittivity and Born charges with their ground state (48 atoms, 24 k-points, further k-points of its own for the field's response): 74 s on 16 vCPUs (AMD EPYC).", "pydefect, finite-size charge corrections, 13 runs: 2 to 3 s each on 4 vCPUs, summing to 34 s.", "Its runs, timed or not, include those on the perfect crystal, and the semilocal search for the defect's structures."]}}